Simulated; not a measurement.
{"formula": "LaTiSn", "space_group": "P4/nmm", "property": "Mössbauer parameters", "of": {"nucleus": "119Sn"}, "method": {"name": "r²SCAN", "program": "dft", "known_error": "In our tests its isomer shifts missed 27 measured ones by 0.12 mm/s on average, and its splittings were typically a quarter off, and too large for tin(II)."}, "notes": ["The parameters are for atoms at rest. Velocities are for the γ ray of 23.87 keV. The splitting has the sign of eQVzz, for the excited level's tabulated quadrupole moment Q of −132 mb (Stone, IAEA, INDC(NDS)-0833, 2021).", "The hyperfine field rests on the calculated magnetic order, leaves out its orbital and dipolar parts, and isn't given as a value. At Sb in Pd₂MnSb it was 15% too large (Phys. Rev. C 13, OSTI 7362589).", "The isomer shift is against CaSnO₃ or SnO₂, from the density at the nucleus by a straight line that is fitted to the measured shifts of 27 sites. How well it ranks similar crystals hasn't been tested.", "Spin–orbit coupling is left out, which can move the gradients at and beside Sn. In our tests it moved some heavy elements' by next to nothing, and Bi's in Bi₂Se₃ by over half.", "The gradients are those of the magnetic state, whose order, uneven filling of the orbitals or slight distortion can give a site a gradient or an asymmetry that the structure's symmetry forbids.", "A range runs over a site's atoms, which the magnetic state makes differ.", "The remaining notes are on the crystal's structure and ground state.", "r²SCAN can give a metal moments that are too large, or that the real one lacks, and can choose the wrong order."], "caution": "The crystal's structure or ground state is in some doubt; see the notes after the results.", "structure": {"origin_choice": 2, "cell": {"a": 4.38, "c": 8.525}, "sites": [["La", "2c", 0.25, 0.25, 0.3519], ["Ti", "2a", 0.75, 0.25, 0], ["Sn", "2c", 0.25, 0.25, 0.7755]], "relaxed_in": "r²SCAN", "starting_structure": "a calculated one from the Alexandria database"}, "values": {"sites": {"Sn": {"isomer_shift_mm_per_s": 1.77, "quadrupole_splitting_mm_per_s": {"from": -0.16, "to": -0.12}, "Vzz_1e21_V_per_m2": {"from": 1.48, "to": 1.96}, "asymmetry": 0, "Vzz_axis": "along c", "contact_hyperfine_field_T": null}}}, "ground_state": {"method": "r²SCAN", "program": "dft", "energy_above_hull_meV_per_atom": 71, "magnetic_order": "ferrimagnetic"}, "notes_on_the_results": {"notes": ["At Sn the calculation gives a contact hyperfine field of −22.8 to +11.0 T, counted as positive along the crystal's net spin moment.", "By Löwdin's projections, Sn's valence shell holds 1.38 s and 3.34 p electrons, of which the p orbital along the axis of Vzz holds 1.15 electrons, and the two across it 1.10 each on average. These counts move charge from anions to cations, so they compare only between sites with like neighbours, and to about 0.03 electron. In our tests an imbalance of under 0.2 electron followed the gradient poorly. In a few test crystals an s electron was worth about +3.6 mm/s of shift, and a p electron −0.4.", "The remaining notes are on the crystal's structure and ground state.", "In its magnetic order, a distortion shifts atoms by up to 0.01 Å, which is averaged out in the structure that is given."]}, "run_times": {"this_property": ["r²SCAN single point with electric field gradients, 2 runs (24 atoms, spin-polarised): 2.3 min (128 k-points) and 4.4 min (288 k-points) on 16 vCPUs (Intel Xeon).", "r²SCAN single point (24 atoms, 128 k-points, spin-polarised): 2.3 min on 16 vCPUs (Intel Xeon).", "Together these used 2.4 vCPU-hours."]}}